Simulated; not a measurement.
{"formula": "CaTiO3", "space_group": "Pnma", "property": "point defect", "of": {"defect": "interstitial H"}, "method": {"name": "r²SCAN supercell at one k-point, searched from several starting structures in PBEsol, corrected for its size, and set against HSE06's band edges", "program": "VASP 6.6.1, with our DFT code for the band edges and the permittivity, and pydefect 0.10.1 for the correction", "known_error": "Hydrogen's levels were 0.07 eV from measured ones on average in eight semiconductors, though in wide gaps it came out deep where a shallow state is also seen; formation energies were 0.5 eV off for Schottky and Frenkel pairs, nearly all in halides, and a like calculation of neutral oxygen vacancies was 0.8 eV off."}, "notes": ["Only its likeliest places were calculated, so a lower one may have been missed. Only the nearest neighbours are listed, so longer bonds may be left out. In such a compound of Ti, HSE06's gap may be too wide as well as too narrow, and the levels' depths err with it. The edges' error also passes into the formation energies of charged states, and of those with a shallow or localised carrier.", "The remaining notes are on the crystal's structure and ground state.", "The gap in r²SCAN is typically 20 to 30% too narrow, by our tests."], "caution": "Some of these results are doubtful; see the notes after them.", "values": {"host_band_gap_eV": 3.92, "stable_charges": [1, 0], "transition_levels": [{"charges": "+1/0", "above_valence_band_eV": 3.92, "below_conduction_band_eV": 0.0, "kind": "shallow donor"}], "formation_energy_with_fermi_level_at_valence_band_top_eV": {"+1": -1.77, "0": 2.15, "-1": 6.78}, "formation_energy_with_fermi_level_in_mid_gap_eV": 0.19, "growth_for_these_energies": {"favours_the_defect": "most", "chemical_potentials_from_elements_at_0_K_eV": {"H": -0.71}, "in_equilibrium_with": ["H₂ gas at 1000 K and 1 bar"]}}, "structure": {"cell": {"a": 5.451, "b": 7.624, "c": 5.362}, "sites": [["Ca", "4c", 0.042, 0.25, 0.4913], ["Ti", "4a", 0, 0, 0], ["O", "4c", 0.481, 0.25, 0.5768], ["O", "8d", 0.21, 0.5403, 0.7094]], "relaxed_in": "r²SCAN", "starting_structure": "a measured one from the Crystallography Open Database"}, "ground_state": {"method": "r²SCAN", "program": "our DFT code", "energy_above_hull_meV_per_atom": 0, "magnetic_order": "none"}, "notes_on_the_results": {"notes": ["By its imaginary polar vibration the perfect crystal would distort at 0 K, and these numbers are for the undistorted form.", "Charges from +1 to −1 were calculated, in a supercell of 80 atoms whose images lie 10.7 Å apart. There, at one mean-value k-point, away from Γ, VASP relaxed twelve defect structures with PBEsol, and then, with r²SCAN, the best at each charge that the defect held. A relaxation stops, often at its first step in the second functional, once it is predicted to gain under 4 meV more in the first or 8 meV in the second, and that gain is counted. One that runs out of steps may have up to 50 meV left. The size correction (after Kumagai and Oba) uses a static permittivity taken as over 200. In our DFT code's perturbation theory with r²SCAN a polar vibration is imaginary, at 34i cm⁻¹, so the crystal has no static permittivity of its own, and that vibration is taken as real and very soft.", "Aligned by the mean electrostatic potential, HSE06's valence-band top lies 0.67 eV below r²SCAN's, and its conduction-band bottom 0.44 eV above r²SCAN's, whose gap is 2.81 eV with the supercell's settings. Unless it is said below, a deep level stays put while those edges move, so its depth changes by that edge's shift.", "The level (+1/0) is shallow: no deeper state of its electron was found by a search that began in PBEsol, and a hydrogen-like model with a calculated band mass of 0.87 free-electron masses binds it by under 0.01 eV. No negative state was found to be stable in the gap (though the crossing (+1/−1) lies only 0.35 eV inside the conduction band).", "At a charge of +1, it has 1 O at 0.98 Å.", "At a charge of −1 it or the atoms near it can rearrange, but the best such structure that was found misses being stable by 0.71 eV where it comes nearest: it has 1 Ti at 1.66 Å, 1 O at 1.96 Å and 1 Ca at 2.01 Å.", "H₂ is taken as no richer than at 1000 K and 1 bar, and all else is at 0 K. Steam and hydrogen's other gaseous compounds are counted only as solids at 0 K, so in a crystal that hydrogen reduces easily the true formation energy is higher. With the Fermi level less than 1.77 eV above the valence-band top its energy is below zero, so it would form until it had pushed the Fermi level back."]}, "run_times": {"this_property": ["Our DFT code, r²SCAN single point (20 atoms, 36 k-points): 8 s on 4 vCPUs (AMD EPYC).", "Our DFT code, HSE06 single point with band energies (20 atoms, 54 k-points, bands at 3 k-points): 67 s on 16 vCPUs (AMD EPYC).", "Our DFT code, r²SCAN single point with band energies (20 atoms, 96 k-points, bands at 4 k-points): 17 s on 4 vCPUs (AMD EPYC).", "Our DFT code, r²SCAN DFPT Γ-point phonons, permittivity and Born charges with their ground state (20 atoms, 72 k-points, further k-points of its own for the field's response): 75 s on 16 vCPUs (AMD EPYC).", "Our DFT code, r²SCAN DFPT Γ-point phonons with their ground state (20 atoms, 280 k-points): 2.1 min on 16 vCPUs (AMD EPYC).", "pydefect, finite-size charge corrections, 13 runs: 2 to 3 s each on 4 vCPUs, summing to 31 s.", "Its runs, timed or not, include those on the perfect crystal, and any on an element, but not those behind its hull of competing phases."]}}